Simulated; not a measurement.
{"what": "The passage of one V atom through monolayer 1H-WSe₂ with no defect.", "series": ["Metals through monolayer 1H-WSe₂ with no defect (the metal changes)", "V through openings in monolayer 1H-WSe₂ (the opening changes)", "V through sheets with no defect (the sheet changes)"], "method": "Plane-wave PAW DFT in our DFT code, with a smooth cutoff about 450 eV, Gaussian smearing of 0.01 eV, a dipole correction and a search for lower electronic states at each minimum and top. Structures, and every value that names no other method, are from r²SCAN+rVV10 on Γ alone, at its own lattice constant. The values of HSE06+rVV10, rev-vdW-DF2, RPBE are single points at those structures, and not their own minima or saddles. HSE06's rVV10 has our DFT code's own fitted damping. RPBE has no dispersion. Each value under energies includes the change that r²SCAN+rVV10 gave on a Γ-centred 3×3 k-mesh. The periodic cell is neutral, with one guest, and the sheet free-standing, with no substrate, metal film or field. Energies are static, with no zero-point or thermal terms, and with collinear spin and no spin–orbit coupling.", "search": "The learned potential PET-MAD-S 1.6 proposed the structures: it dropped the atom on up to ten spots of each face (or of one, where they're alike) and put it at 16 random places in the sheet, all within 2.5 Å of the cell's middle, and relaxed 5 ways through, of which 2 had their minima relaxed in DFT. The minima and tops given here were then relaxed in r²SCAN+rVV10, with every atom free and the cell fixed, the tops by a climbing elastic band. The atom was also dropped on any of the usual sites that those lacked in r²SCAN+rVV10 itself. The path is the lowest over all those hops, which may be joined through copies by symmetry. Hops that looked far lower than the highest weren't climbed. No path was tried on which the atom stays behind in place of one of the sheet's, so a lower route may exist.", "lab_check": "The barriers are unchecked, as we found no measured one for a metal's passage through a known opening. Against related measurements, mostly on supported sheets or bulk crystals, r²SCAN+rVV10 missed two of our marks. Taking a top under the free atom's energy plus 0.3 eV as passable, it gave 4 of 5 reported outcomes (3 of them inferred with DFT's help), but not the only one that was blocked, Au at bilayer silica. For K on graphene it gave a binding 46% (0.46 eV) stronger, and a height just over 7% lower, than those on graphite, against marks of 25% and 7%. It met our marks on 6 bond lengths in graphene's holes (1.2% off on average; 4 are EXAFS fits of N-doped carbon powders) and on adatoms' sites and magnetism (5 of 6 right, but not Co's site).", "known_errors": "The search can miss a lower path or minimum. A second one, with other random starts and twice the effort, moved 5 of 58 random cases' barriers by over 0.1 eV: one down by 0.4 eV (53%), and four up by 8 to 14%. Another learned potential led DFT to a barrier over 0.1 eV lower in 2 of 27 (by 4 to 5%), and to such a deeper minimum in 1 of 28 (by 7% of its binding). Cells about twice as large moved 10 barriers by 0.05 eV on average (1.5% of their mean, but 45% of the smallest), and their binding energies by up to 7%, though the cases that depend most on the k-mesh weren't among them. In 4 cases VASP, on the same structures, differed by up to 0.02 eV in the barrier (at most 8%) and up to 0.13 eV in the binding energy (29% of that one).", "definitions": "A minimum counts if the guest has pulled none of the sheet's atoms from its place, or else only where no other was found. A landing is the lowest such one that an atom dropped from that side relaxed into, which can lie within the sheet, or at which the proposed paths stopped at over 2.2 Å from the middle on that side, if the way from there has the same top. A barrier is the path's top over that landing, so it leaves out the energy to get away again afterwards. The binding energy is the free atom's and the empty sheet's, less that of the deepest minimum that counts, which needn't lie on the path. A height is over the sheet's middle plane, as that lies about the atom. The solid metal is bcc V.", "doubts": ["Some of these results are doubtful; see the notes after them."], "empty_sheet": {"cell": "W27Se54", "unstrained_lattice_constant_A": 3.299, "faces_are_alike": true, "widest_straight_channel_radius_to_the_nuclei_A": 1.9, "cell_moment_muB": {"r²SCAN+rVV10": 0.0, "HSE06+rVV10": 0.0, "rev-vdW-DF2": 0.0, "RPBE": 0.0}, "highest_filled_and_lowest_empty_level_from_the_upper_vacuum_eV": {"r²SCAN+rVV10": [-5.34, -3.64], "HSE06+rVV10": [-5.56, -3.5]}}, "free_atom_moment_muB": {"r²SCAN+rVV10": 5.0, "HSE06+rVV10": 5.0, "rev-vdW-DF2": 5.0, "RPBE": 5.0}, "outcome": "A trap lies on the path, out of which the atom has to climb about 1.9 eV in r²SCAN+rVV10, more than the barrier from above. In r²SCAN+rVV10 the cell's moment is 5 μB at the upper landing and 3 at the top, so the barrier assumes that the spin changes freely on the way.", "energies": {"barrier_from_above_eV": {"r²SCAN+rVV10": 1.41, "HSE06+rVV10": 1.52, "rev-vdW-DF2": 1.1, "RPBE": 1.2}, "binding_energy_eV": {"r²SCAN+rVV10": 1.59, "HSE06+rVV10": 1.25, "rev-vdW-DF2": 2.09, "RPBE": 1.06}, "top_over_the_free_atom_eV": {"r²SCAN+rVV10": -0.13, "HSE06+rVV10": 0.31, "rev-vdW-DF2": -0.67, "RPBE": 0.05}, "top_over_the_deepest_minimum_eV": {"r²SCAN+rVV10": 1.46, "HSE06+rVV10": 1.56, "rev-vdW-DF2": 1.42, "RPBE": 1.11}, "deepest_minimum_over_the_solid_metal_eV": {"r²SCAN+rVV10": 3.32}, "top_over_the_solid_metal_eV": {"r²SCAN+rVV10": 4.78}}, "agreement": {"barrier_from_above": "The 4 functionals span 0.42 eV (30% of r²SCAN+rVV10's value), and agree on the sign.", "binding_energy": "The 4 functionals span 1.03 eV (65% of r²SCAN+rVV10's value), and agree on the sign.", "top_over_the_free_atom": "The 4 functionals span 0.98 eV (754% of r²SCAN+rVV10's value), and differ in sign."}, "landing_from_above": {"height_A": 3.02, "nearest_neighbours_A": {"Se": [2.43, 2.43, 2.44], "W": [3.0]}, "guest_hirshfeld_moment_muB": 3.41, "guest_bader_charge_e": 0.84, "largest_move_of_a_sheet_atom_A": 0.14, "cell_moment_muB": {"r²SCAN+rVV10": 5.0, "HSE06+rVV10": 5.0, "rev-vdW-DF2": 5.0, "RPBE": 5.0}, "highest_filled_and_lowest_empty_level_from_the_upper_vacuum_eV": {"r²SCAN+rVV10": [-4.01, -3.36], "HSE06+rVV10": [-4.03, -3.25]}}, "deepest_minimum": {"height_A": 0.0, "nearest_neighbours_A": {"W": [2.36, 2.36, 2.36], "Se": [2.5, 2.5, 2.5, 2.5, 2.5, 2.5]}, "guest_hirshfeld_moment_muB": 0.44, "guest_bader_charge_e": 1.02, "largest_move_of_a_sheet_atom_A": 0.46, "cell_moment_muB": {"r²SCAN+rVV10": 1.0, "HSE06+rVV10": 1.0, "rev-vdW-DF2": 1.0, "RPBE": 1.0}, "highest_filled_and_lowest_empty_level_from_the_upper_vacuum_eV": {"r²SCAN+rVV10": [-4.09, -3.72], "HSE06+rVV10": [-4.39, -3.59]}}, "top_of_the_path": {"height_A": 1.94, "nearest_neighbours_A": {"Se": [2.29, 2.36, 2.48], "W": [2.34, 3.31]}, "guest_hirshfeld_moment_muB": 2.03, "guest_bader_charge_e": 1.0, "sheet_bonds_opened": ["Se–W from 2.53 to 3.25 Å", "Se–W from 2.53 to 3.74 Å"], "largest_move_of_a_sheet_atom_A": 0.95, "cell_moment_muB": {"r²SCAN+rVV10": 3.0, "HSE06+rVV10": 3.0, "rev-vdW-DF2": 1.0, "RPBE": 1.0}, "about_the_moments": "On the finer k-mesh r²SCAN+rVV10 gives the cell 1.0 μB, so these moments, and the splitting of any levels, come partly from the coarser one.", "highest_filled_and_lowest_empty_level_from_the_upper_vacuum_eV": {"r²SCAN+rVV10": [-4.69, -4.28], "HSE06+rVV10": [-5.15, -4.06]}, "energy_of_bending_the_sheet_alone_eV": 4.41}, "lower_minimum_with_an_atom_of_the_sheet_out_of_its_place": {"under_the_deepest_that_counts_eV": 0.51, "height_A": 1.92, "from_the_axis_A": 1.08, "nearest_neighbours_A": {"Se": [2.19, 2.57, 2.57], "W": [2.58, 2.58, 3.16]}, "sheet_bonds_opened": ["Se–W from 2.53 to 3.94 Å", "Se–W from 2.53 to 4.34 Å", "Se–W from 2.53 to 4.34 Å"]}, "path": {"about": "From above to below, in r²SCAN+rVV10, without the finer mesh. Energies count from the landing from above, and the images' include the smearing's entropy.", "steps": [{"minimum_eV": 0.0, "height_A": 3.02, "nearest_neighbours_A": {"Se": [2.43, 2.43, 2.44], "W": [3.0]}}, {"hop": "a copy of another by symmetry", "top_eV": 1.37, "images_height_A": [3.02, 2.79, 2.3, 1.94, 1.62, 1.61, 1.8, 0.94], "images_eV": [0.0, 0.65, 1.0, 1.37, 0.92, 0.26, -0.45, 0.25], "images_cell_moment_muB": [5.0, 5.0, 3.0, 3.0, 1.0, 1.0, 1.0, 1.0], "its_dips_relaxed": [{"minimum_eV": -0.55, "height_A": 1.91, "nearest_neighbours_A": {"Se": [2.19, 2.57, 2.57], "W": [2.57, 2.57, 3.16]}}]}, {"minimum_eV": 0.25, "height_A": 0.94, "nearest_neighbours_A": {"Se": [2.24, 2.55, 2.57, 2.59], "W": [2.42, 2.42, 2.98, 3.12]}}, {"hop": "a copy of another by symmetry", "top_eV": 1.36, "images_height_A": [0.94, 0.92, 0.93, 0.56, -0.04, 0.0], "images_eV": [0.25, 1.14, 1.36, 1.07, 0.67, 0.38], "images_cell_moment_muB": [1.0, 1.0, 1.0, 1.0, 1.0, 1.0]}, {"minimum_eV": 0.38, "height_A": -0.0, "nearest_neighbours_A": {"Se": [2.43, 2.43, 2.55, 2.55, 2.67, 2.67], "W": [2.46, 2.5, 2.66]}}, {"hop": "climbed", "top_eV": 1.36, "images_height_A": [-0.0, 0.04, -0.56, -0.93, -0.92, -0.94], "images_eV": [0.38, 0.67, 1.07, 1.36, 1.14, 0.25], "images_cell_moment_muB": [1.0, 1.0, 1.0, 1.0, 1.0, 1.0]}, {"minimum_eV": 0.25, "height_A": -0.94, "nearest_neighbours_A": {"Se": [2.24, 2.55, 2.57, 2.59], "W": [2.42, 2.42, 2.98, 3.12]}}, {"hop": "climbed", "top_eV": 1.37, "images_height_A": [-0.94, -1.8, -1.61, -1.62, -1.94, -2.3, -2.79, -3.02], "images_eV": [0.25, -0.45, 0.26, 0.92, 1.37, 1.0, 0.65, 0.0], "images_cell_moment_muB": [1.0, 1.0, 1.0, 1.0, 3.0, 3.0, 5.0, 5.0], "its_dips_relaxed": [{"minimum_eV": -0.55, "height_A": -1.91, "nearest_neighbours_A": {"Se": [2.19, 2.57, 2.57], "W": [2.57, 2.57, 3.16]}}]}, {"minimum_eV": 0.0, "height_A": -3.02, "nearest_neighbours_A": {"Se": [2.43, 2.43, 2.44], "W": [3.0]}}], "higher_paths_tops_eV": [1.61, 1.85]}, "structures": {"about": "Cartesian positions in Å, from r²SCAN+rVV10, of the guest and of 24 of the sheet's atoms about its way.", "cell": [[14.846, 8.572, 0.0], [-14.846, 8.572, 0.0], [0.0, 0.0, 17.0]], "empty": ["W 3.30 1.90 0.00", "W 0.00 1.90 0.00", "Se 1.65 0.95 1.67", "Se 1.65 0.95 -1.67", "Se 0.00 3.81 1.67", "Se 0.00 3.81 -1.67", "W -3.30 -3.81 0.00", "Se -1.65 -4.76 1.67", "Se -1.65 -4.76 -1.67", "W 0.00 -3.81 0.00", "W -1.65 -0.95 0.00", "Se 0.00 -1.90 1.67", "Se 0.00 -1.90 -1.67", "W 1.65 -0.95 0.00", "Se 3.30 -1.90 1.67", "Se 3.30 -1.90 -1.67", "W -4.95 -0.95 0.00", "Se -3.30 -1.90 1.67", "Se -3.30 -1.90 -1.67", "Se -4.95 0.95 1.67", "Se -4.95 0.95 -1.67", "W -3.30 1.90 0.00", "Se -1.65 0.95 1.67", "Se -1.65 0.95 -1.67"], "landing_from_above": ["V -1.65 -0.95 3.10", "W 3.30 1.91 0.00", "W 0.03 1.91 0.01", "Se 1.67 0.96 1.69", "Se 1.65 0.95 -1.66", "Se 0.01 3.83 1.66", "Se 0.00 3.80 -1.67", "W -3.29 -3.84 0.01", "Se -1.65 -4.79 1.69", "Se -1.65 -4.76 -1.66", "W -0.01 -3.84 0.01", "W -1.65 -0.95 0.10", "Se 0.10 -1.96 1.74", "Se -0.03 -1.89 -1.60", "W 1.67 -0.93 0.01", "Se 3.33 -1.91 1.66", "Se 3.29 -1.90 -1.67", "W -4.97 -0.93 0.02", "Se -3.40 -1.96 1.75", "Se -3.27 -1.89 -1.60", "Se -4.97 0.96 1.69", "Se -4.95 0.95 -1.66", "W -3.33 1.91 0.02", "Se -1.65 1.07 1.75", "Se -1.65 0.92 -1.60"], "deepest_minimum": ["V 0.00 0.00 0.00", "W 3.33 1.92 0.00", "W 0.00 2.36 0.00", "Se 1.65 0.95 1.61", "Se 1.65 0.95 -1.61", "Se 0.00 4.02 1.80", "Se 0.00 4.02 -1.80", "W -3.38 -3.82 0.00", "Se -1.68 -4.75 1.66", "Se -1.68 -4.75 -1.66", "W 0.00 -3.85 0.00", "W -2.04 -1.18 0.00", "Se 0.00 -1.91 1.61", "Se 0.00 -1.91 -1.61", "W 2.04 -1.18 0.00", "Se 3.48 -2.01 1.80", "Se 3.48 -2.01 -1.80", "W -5.00 -1.02 0.00", "Se -3.48 -2.01 1.80", "Se -3.48 -2.01 -1.80", "Se -4.95 0.93 1.66", "Se -4.95 0.93 -1.66", "W -3.33 1.92 0.00", "Se -1.65 0.95 1.61", "Se -1.65 0.95 -1.61"], "top_of_the_path": ["V -1.29 -0.55 2.00", "W 3.28 1.90 0.08", "W -0.06 1.95 0.22", "Se 1.65 0.94 1.80", "Se 1.56 0.93 -1.48", "Se 0.04 3.97 1.73", "Se -0.01 3.76 -1.58", "W -3.29 -3.83 -0.07", "Se -1.66 -4.80 1.62", "Se -1.62 -4.77 -1.72", "W 0.03 -3.87 0.00", "W -1.76 -1.10 -0.23", "Se 0.35 -2.24 1.97", "Se 0.09 -1.93 -1.64", "W 1.68 -1.01 0.14", "Se 3.40 -1.96 1.71", "Se 3.28 -1.88 -1.62", "W -4.95 -0.96 -0.03", "Se -3.31 -1.94 1.62", "Se -3.45 -1.97 -1.83", "Se -4.97 0.94 1.69", "Se -4.89 0.99 -1.62", "W -3.28 1.95 0.14", "Se -1.74 1.68 2.27", "Se -1.65 0.99 -1.54"]}, "notes_on_the_results": {"doubts": ["The top is a crossing of two electronic states, and not a smooth saddle. Other functionals would put that crossing elsewhere, so their single points there are probably too low."]}, "run_times": ["relaxation with r²SCAN+rVV10 in our DFT code (3 atoms): 8 s on 8 vCPUs (AMD EPYC).", "starting structures, relaxed by the learned potential PET-MAD-S 1.6 (81 atoms): 38 s on 4 vCPUs (AMD EPYC).", "r²SCAN+rVV10 relaxations in our DFT code, with searches for lower electronic states, 19 runs (81 to 82 atoms): 138 to 1,187 s each on 16 vCPUs (AMD EPYC, Intel Xeon).", "a search for resting places and paths, by the learned potential PET-MAD-S 1.6 (82 atoms): 1,752 s on 8 vCPUs (AMD EPYC).", "r²SCAN+rVV10 climbing elastic band in our DFT code, with a search for lower electronic states at its top, 11 runs (82 atoms): 1,476 to 6,599 s each on 16 vCPUs (AMD EPYC, Intel Xeon).", "single points in our DFT code, with searches for lower electronic states, by r²SCAN+rVV10, rev-vdW-DF2, RPBE, 5 runs (1 to 82 atoms): 73 to 1,911 s each on 16 vCPUs (AMD EPYC).", "HSE06+rVV10 single point in our DFT code, started from r²SCAN+rVV10's, with searches for lower electronic states, 4 runs (1 to 82 atoms): 24 to 68 s each on one H200.", "single points in our DFT code, with searches for lower electronic states, by r²SCAN+rVV10 (81 atoms): 199 s on 16 vCPUs (AMD EPYC).", "HSE06+rVV10 single point in our DFT code, started from r²SCAN+rVV10's, with searches for lower electronic states (81 atoms): 42 s on one H100.", "r²SCAN+rVV10 relaxation of the solid metal in our DFT code (1 atoms): 11 s on 8 vCPUs (AMD EPYC)."]}